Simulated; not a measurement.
{"step": "H2* + Cl* → HCl* + H*", "face": "NiAl(100)", "about": "Part of a network of reactions for the thermal atomic layer deposition of NiAl on itself. The slab was cut from the crystal at rev-vdW-DF2's lattice (a = 2.881 Å), and is 8.6 Å thick, with its lowest 57% of atoms held and Al outermost. In rev-vdW-DF2 its surface energy is 26% above that of the lowest face that was tried, (110), at chemical potentials midway between those of the film's equilibria with its two neighbouring solids. In rev-vdW-DF2's tests of this slab with Cl, CO and an adatom, a finer k-mesh than the energies' moved an energy of adsorption by up to 0.02 eV (1.4%), a wider cell (where the site was the same) by 0.007 eV (0.4%), and more held layers by 0.03 eV (1.9%), where the percentages are of those energies' mean size.", "method": "Plane-wave PAW DFT in our DFT code. rev-vdW-DF2 made the structures and vibrations, from starts that learned potentials proposed, and r²SCAN+rVV10, optB88-vdW and RPBE are single points on those structures. optB88-vdW is close kin to rev-vdW-DF2, so their agreement shows little, and RPBE has no dispersion, so it binds large fragments too weakly. A star marks what is adsorbed. Each fragment is alone in its cell on a clean face, where a film that grows is crowded and rough. Energies are electronic, with no zero-point energy unless they say so. The slab is Al48Ni36, with its lowest 48 atoms held, in a cell of 1.00 nm² by 30 Å, with a dipole correction. Its k-mesh is 2×2 shifted for structures and 3×3 shifted for energies, which are extrapolated from a Gaussian smearing of 0.2 eV. Each energy had a search for lower electronic states. rev-vdW-DF2's also tested for a magnet, and the other methods have spin only where it found one. Wavenumbers are with the slab held still, so by the reduced mass the stretch of a bond to one of its atoms is too low, by up to about half where that atom is much the lighter. Reactants and products are each at their lowest found, and apart, from runs that aren't among those timed here. For a metal complex that any cycle doses, a whole silane, H2, O2, O3 and N2O, that is only among the forms in which it lands from the gas. Atoms count as bonded within 1.22 times the sum of their covalent radii plus 0.1 Å, and hollows of different stacking aren't told apart.", "search": "The learned potential PET-MAD began 36 scans and 80 guesses with the bonds half made, and refined the lowest, which it also tried at 24 other places. Another learned potential climbed from 32 copies of the lowest tops. DFT tried 2 of the lowest paths, and a lower one may exist. Moves between sites and conformers are taken to be faster than the step. One calculator jumped between all these structures, which is the likely cause of any warning on its trajectory's energy.", "known_errors": ["Against 15 barriers of small molecules on Ru, Rh, Ir and NiAl, derived from measurements (three are those of functionals that match molecular beams, one of them RPBE), the mean absolute error was 0.41 eV (46% of the mean size) in rev-vdW-DF2, 0.50 (55%) in r²SCAN+rVV10, 0.35 (39%) in optB88-vdW and 0.16 (18%) in RPBE. On average rev-vdW-DF2 put the 7 from the gas 0.56 eV (77%) too low, the 5 splittings on the surface 0.29 eV (31%) too low and the 3 recombinations 0.28 eV (22%) too high. In rev-vdW-DF2, 29 differences between them of over 0.2 eV (0.87 on average) were 58% off, and 86% had the right sign. So rev-vdW-DF2 missed our pass mark (0.2 eV and 25%, with differences under 50% off and 85% right in sign). RPBE met it. Trends between faces are barely tested. No measured case had a halogen, a precursor or a large ligand, or was on Mo or a silicide.", "A random 162 steps were searched again on PET-MAD alone, about three times as hard and from another seed. In rev-vdW-DF2 its top was over 0.1 eV lower (about 14% of a typical barrier) in 24, and that much higher in 11. Only 10 of the lower ones were converged saddles that lead to the products, and those were at most 0.5 eV lower.", "As a test of the program alone, VASP made r²SCAN+rVV10 single points on the same structures for 1099 steps of smaller fragments without spin. Its barriers differed from our DFT code's by a mean 0.004 eV (0.6% of their mean size), and by at most 0.03."], "outcome": "On the lowest proposed path DFT couldn't converge this step's saddle, so the barrier is only an estimate, which may be too high or too low. The top is no stationary point: DFT relaxed it with its reacting coordinates held where PET-MAD's path was highest, and with springs on any other bond within the adsorbate that was about to part. Its distances from the slab were held too, as a first relaxation slid away from that point or was otherwise unsound. ", "in_rev-vdW-DF2": {"apart": {"H2*": "no bond to the slab", "Cl*": "Cl to 2 Al", "H*": "H to 1 Al"}, "at_the_top": {"bonds_to_the_slab_Å": {"H1–Al(s)": [1.86, 1.88]}, "own_bonds_Å": {"H2–Cl3": 1.31}, "bader_charge_e": -0.87, "bader_charges_e": {"H1": -0.79, "H2": 0.29, "Cl3": -0.37}, "work_function_eV": {"clean": 4.22, "with_it": 4.42}, "largest_move_of_a_slab_atom_Å": 0.12, "wavenumbers_cm-1": "33i 15i 73 116 389 519 712 1073 2455", "structure_Å": "H1 0.00 0.00 1.32; H2 -0.51 -0.96 2.48; Cl3 -0.98 -1.93 3.24; Al(s) -1.10 0.75 0.02; Al(s) 1.13 -0.73 0.01"}}, "notes": ["HCl* has no energy, as it relaxed to Cl* + H*."], "run_times": ["a search for a fragment's poses with the learned potential PET-MAD, 2 runs (86 atoms): 158 to 161 s each on 16 vCPUs (Intel Xeon).", "a search for a step's saddles with the learned potential PET-MAD (87 atoms): 4,041 s on 16 vCPUs (Intel Xeon).", "rev-vdW-DF2 search for a saddle and its ends in our DFT code, with the learned potential PET-MAD choosing the steps, 3 runs (87 atoms): 312 to 2,770 s each on 16 vCPUs (AMD EPYC, Intel Xeon).", "rev-vdW-DF2 relaxation of a slab in our DFT code (84 atoms): 53 s on 16 vCPUs (Intel Xeon).", "rev-vdW-DF2 single point on a slab in our DFT code, with a search for lower electronic states, 3 runs (84 to 87 atoms): 39 to 924 s each on 16 vCPUs (AMD EPYC, Intel Xeon).", "r²SCAN+rVV10 single point on a slab in our DFT code, with a search for lower electronic states, 2 runs (84 to 87 atoms): 427 to 488 s each on 16 vCPUs (Intel Xeon).", "optB88-vdW single point on a slab in our DFT code, with a search for lower electronic states, 2 runs (84 to 87 atoms): 157 to 180 s each on 16 vCPUs (Intel Xeon).", "RPBE single point on a slab in our DFT code, with a search for lower electronic states, 2 runs (84 to 87 atoms): 40 to 45 s each on 16 vCPUs (AMD EPYC, Intel Xeon).", "searches for saddles and their ends with a learned potential, and not DFT (87 atoms): 9 s on one shared H100.", "rev-vdW-DF2 relaxation of a held top in our DFT code, with the learned potential PET-MAD choosing the steps (87 atoms): 72 s on 16 vCPUs (Intel Xeon).", "rev-vdW-DF2 force constants of an adsorbate by finite differences in our DFT code (87 atoms): 296 s on 16 vCPUs (Intel Xeon)."]}